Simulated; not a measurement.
{"material": "amorphous Si₅₄Al₂₃La₁₈B₅ oxide", "family": "silicate glasses and oxynitrides", "design": {"base": "Si", "second": "B", "second_percent": 5, "third": "La", "third_percent": 18, "fourth": "Al", "fourth_percent": 23, "nitrogen": 0}, "nominal_atomic_percent": {"Al": 8.3, "B": 1.81, "La": 6.5, "O": 63.9, "Si": 19.49}, "method": "One cell of this glass, which learned potentials quenched from the melt and DFT then relaxed. One cell's values scatter about the glass's. Springs kept the hot anions from pairing. So fast a quench leaves more disorder than a real glass has, and the composition may really crystallise or unmix. VASP then calculated the cells in r²SCAN+rVV10 at one k-point, without spin. A cell counts as relaxed if no force is over 0.15 eV/Å. A learned potential proposes how the ions follow a strain or a field, and directions in which it slides are pinned. That can leave one cell's modulus a fifth too high. The moduli are Voigt's averages, an upper bound. Neighbours are counted within 1.32 times the cation's usual distance to its three nearest anions, and their means are over the cations. The mean bond length averages each kind of bond's median. The formation energy is from the elements' crystals and molecules, whose runs had their own cutoff and k-meshes, with no correction. The electrons' responses are plain r²SCAN's. The spectrum is of independent electrons on a finer mesh, with the empty bands raised by HSE06's shift. Tauc's line is fitted where α is 30,000 to 200,000 per cm, and no gap is given where it ends well below the cells' lowest transitions. The index is at 633 nm, from ε∞ in a finite field, with that spectrum's dispersion.", "check_against_measurements": {"summary": "Against measurements on dense films and bulk glasses of oxides and oxynitrides, this method's mean error, and its root-mean-square error in a change, were: density 1% low and 5% (45 cases); Young's modulus 18% low and 21% (29 cases); index 1% high and 3% (34 cases); dielectric constant κ 3% low and 37% (76 cases); Tauc gap 13% low and 23% (31 cases, and 1 with no value). Over amorphous materials of all sorts, they were 1% high and 2% for 50 bond lengths, and 1% high and 13% for 53 coordination numbers. No formation energy or thermal conductivity was compared.", "properties": {"density": {"bar": "met", "least_change_taken_as_resolved": "12%"}, "Young's modulus": {"bar": "missed, with an error in a change of 21% (23% among films), against a bar of 11% and 64% for predicting no change", "least_change_taken_as_resolved": "26%"}, "refractive index": {"bar": "missed, with an error in a change of 4.1% among films, against a bar of 3.5% and 19% for predicting no change", "least_change_taken_as_resolved": "7%"}, "dielectric constant κ": {"bar": "missed, with an error in a change of 37% (45% among films), against a bar of 15% and 90% for predicting no change", "least_change_taken_as_resolved": "57%"}, "Tauc gap": {"bar": "missed, with an error in a change of 23%, against a bar of 9% and 39% for predicting no change", "least_change_taken_as_resolved": "26%"}, "mean bond length": {"bar": "missed, with an error in a change of 2.7% among films, against a bar of 2% and 22% for predicting no change", "least_change_taken_as_resolved": "4%"}, "mean coordination number": {"bar": "missed, with an error in a change of 13% (15% among films), against a bar of 10% and 69% for predicting no change", "least_change_taken_as_resolved": "17%"}}}, "atoms_in_the_cell": {"Al": 8, "B": 2, "La": 6, "O": 62, "Si": 19}, "density_g_per_cm3": 3.365, "youngs_modulus_gpa": 76.079, "mean_coordination": 4.629, "mean_bond_length_angstrom": 1.907, "formation_energy_ev_per_atom": -3.117, "static_dielectric_constant": 7.992, "refractive_index": 1.646, "tauc_gap_ev": 6.613, "bulk_modulus_gpa": 62.056, "shear_modulus_gpa": 29.359, "electronic_dielectric_constant": 2.674, "hse06_gap_between_levels_at_gamma_ev": 5.763, "failures": [], "structure_from_the_learned_potential": {"cubic_cell_side_angstrom": 10.929, "positions_angstrom": {"Al": [[6.911, 2.163, 8.855], [8.211, 8.146, 2.451], [0.497, 10.611, 0.366], [3.213, 6.003, 2.324], [5.334, 4.053, 7.113], [4.185, 10.128, 2.92], [10.92, 9.122, 6.693], [0.151, 6.811, 2.715]], "B": [[2.652, 0.204, 9.529], [2.663, 8.439, 2.357]], "La": [[9.886, 10.137, 3.972], [4.721, 8.622, 10.592], [9.557, 2.781, 0.968], [2.523, 7.56, 5.501], [7.473, 5.81, 8.94], [1.707, 3.293, 7.506]], "O": [[3.537, 10.132, 9.502], [9.382, 1.957, 3.183], [7.282, 6.786, 2.021], [5.396, 10.24, 1.574], [2.342, 5.937, 7.617], [9.167, 7.356, 0.183], [0.544, 3.362, 0.021], [7.213, 10.865, 10.689], [0.799, 9.32, 5.136], [10.494, 10.61, 7.488], [4.736, 8.541, 6.309], [6.676, 9.856, 6.608], [10.592, 2.372, 7.842], [4.008, 3.358, 3.346], [4.852, 5.362, 8.215], [2.666, 4.607, 1.463], [0.248, 9.008, 10.677], [8.888, 6.018, 5.033], [6.368, 4.279, 1.653], [5.611, 1.067, 8.645], [8.003, 9.928, 2.06], [3.381, 8.574, 3.526], [5.105, 4.493, 5.475], [1.873, 7.259, 2.251], [0.67, 1.423, 4.336], [6.24, 6.123, 10.65], [1.036, 7.921, 7.409], [10.336, 3.782, 4.937], [0.502, 5.005, 8.92], [10.01, 8.191, 2.663], [1.93, 2.258, 2.076], [10.175, 7.141, 8.811], [9.809, 0.513, 10.825], [2.796, 1.151, 8.472], [4.454, 2.596, 0.929], [8.993, 4.792, 10.66], [4.311, 0.259, 6.479], [6.916, 2.803, 10.494], [0.507, 6.218, 4.32], [9.417, 8.453, 6.117], [9.402, 1.339, 5.755], [10.012, 5.527, 2.079], [6.186, 8.052, 8.699], [2.972, 0.34, 3.413], [4.183, 2.777, 7.337], [0.561, 6.035, 0.181], [3.358, 5.786, 4.049], [0.54, 0.03, 2.138], [1.701, 0.49, 10.424], [8.893, 9.339, 9.405], [8.429, 1.001, 8.556], [6.894, 3.601, 7.837], [7.136, 7.179, 6.518], [4.716, 6.538, 1.691], [2.96, 9.304, 1.402], [5.387, 10.278, 4.223], [3.36, 7.054, 9.802], [6.827, 1.564, 1.769], [10.833, 5.599, 6.712], [2.749, 4.51, 9.744], [7.844, 8.36, 4.17], [2.435, 3.811, 5.469]], "Si": [[6.073, 2.821, 0.969], [6.859, 10.882, 1.392], [3.261, 3.167, 1.922], [3.728, 4.292, 4.662], [8.622, 10.846, 9.884], [9.8, 1.111, 7.373], [9.863, 5.888, 0.508], [1.596, 0.979, 3.008], [9.975, 8.256, 9.982], [1.212, 4.691, 10.388], [10.369, 5.381, 5.2], [10.16, 2.237, 4.544], [6.165, 5.896, 1.315], [3.429, 5.783, 8.884], [4.286, 1.227, 7.778], [6.193, 8.37, 7.157], [0.586, 6.4, 7.975], [8.33, 7.499, 5.425], [5.263, 10.105, 5.773]]}}, "structure_relaxed_by_dft": {"cubic_cell_side_angstrom": 10.862, "positions_angstrom": {"Al": [[6.88, 2.156, 8.776], [8.136, 8.09, 2.457], [0.527, 10.48, 0.388], [3.138, 5.948, 2.294], [5.352, 4.055, 7.017], [4.17, 10.096, 2.904], [0.023, 9.084, 6.7], [0.125, 6.74, 2.709]], "B": [[2.614, 0.196, 9.449], [2.624, 8.41, 2.348]], "La": [[9.806, 10.07, 3.974], [4.639, 8.558, 10.515], [9.591, 2.729, 0.927], [2.512, 7.521, 5.469], [7.459, 5.785, 8.878], [1.688, 3.291, 7.497]], "O": [[3.468, 10.032, 9.355], [9.315, 1.917, 3.151], [7.189, 6.745, 2.044], [5.332, 10.164, 1.537], [2.405, 5.876, 7.483], [9.087, 7.273, 0.181], [0.624, 3.344, 10.859], [7.162, 10.792, 10.621], [0.82, 9.256, 5.134], [10.476, 10.586, 7.471], [4.709, 8.551, 6.285], [6.656, 9.862, 6.586], [10.467, 2.428, 7.801], [3.946, 3.398, 3.2], [4.923, 5.403, 8.092], [2.558, 4.59, 1.307], [0.26, 8.903, 10.588], [8.819, 5.969, 5.084], [6.269, 4.247, 1.636], [5.587, 1.046, 8.579], [7.931, 9.86, 2.058], [3.391, 8.544, 3.493], [5.081, 4.41, 5.365], [1.838, 7.222, 2.282], [0.642, 1.384, 4.344], [6.188, 6.098, 10.576], [1.06, 7.88, 7.428], [10.257, 3.745, 4.919], [0.664, 5.052, 8.979], [9.928, 8.122, 2.651], [1.839, 2.26, 2.07], [10.076, 7.05, 8.739], [9.769, 0.455, 10.764], [2.766, 1.173, 8.414], [4.375, 2.557, 0.829], [8.971, 4.719, 10.56], [4.283, 0.339, 6.391], [6.866, 2.788, 10.409], [0.487, 6.178, 4.327], [9.38, 8.41, 6.134], [9.298, 1.32, 5.734], [9.909, 5.441, 2.089], [6.155, 8.075, 8.693], [2.978, 0.39, 3.403], [4.181, 2.826, 7.342], [0.588, 6.015, 0.282], [3.267, 5.717, 4.015], [0.54, 10.856, 2.15], [1.695, 0.486, 10.379], [8.826, 9.252, 9.318], [8.378, 0.985, 8.509], [6.903, 3.578, 7.741], [7.074, 7.169, 6.52], [4.627, 6.487, 1.657], [2.859, 9.28, 1.381], [5.396, 10.258, 4.177], [3.299, 6.991, 9.703], [6.729, 1.553, 1.767], [10.796, 5.493, 6.737], [2.881, 4.447, 9.655], [7.801, 8.32, 4.18], [2.419, 3.666, 5.398]], "Si": [[6.005, 2.8, 0.933], [6.797, 10.812, 1.38], [3.18, 3.126, 1.807], [3.678, 4.222, 4.596], [8.57, 10.755, 9.82], [9.726, 1.128, 7.347], [9.814, 5.814, 0.509], [1.568, 0.969, 3.019], [9.898, 8.167, 9.912], [1.397, 4.694, 10.47], [10.304, 5.329, 5.221], [10.064, 2.208, 4.526], [6.092, 5.86, 1.302], [3.476, 5.736, 8.767], [4.258, 1.26, 7.726], [6.156, 8.385, 7.153], [0.62, 6.354, 7.964], [8.282, 7.464, 5.442], [5.25, 10.103, 5.73]]}}, "run_times": ["melt and quench on the learned potential PET-MAD-S 1.6 (with VASP's single points, to correct its pressure), 6 runs (97 to 102 atoms): 4,432 to 4,935 s each on 4 vCPUs (AMD EPYC).", "r²SCAN+rVV10 relaxation in VASP, 6 runs (97 to 102 atoms): 247 to 1,619 s each on 16 vCPUs (AMD EPYC, Intel Xeon).", "r²SCAN response to a field in VASP, 4 runs (97 atoms): 1,055 to 3,213 s each on 16 vCPUs (AMD EPYC, Intel Xeon).", "r²SCAN+rVV10 force constants in VASP, 4 runs (97 atoms): 579 to 1,259 s each on 16 vCPUs (AMD EPYC, Intel Xeon).", "r²SCAN+rVV10 elastic constants in VASP, 5 runs (97 to 102 atoms): 785 to 1,900 s each on 16 vCPUs (AMD EPYC, Intel Xeon).", "HSE06 levels in VASP, 4 runs (97 atoms): 134 to 718 s each on 16 vCPUs (AMD EPYC, Intel Xeon).", "r²SCAN optical spectrum in VASP, 4 runs (97 atoms): 598 to 1,331 s each on 16 vCPUs (AMD EPYC, Intel Xeon).", "r²SCAN+rVV10 elastic constants in VASP, with no result: 837 s on 16 vCPUs (Intel Xeon).", "r²SCAN response to a field in VASP (again, by damped steps, as the Born charges had missed their sum rule) (97 atoms): 1,432 s on 16 vCPUs (Intel Xeon)."]}